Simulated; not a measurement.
{"material": "amorphous SiO₂/largely crystalline HfO₂ with an oxide layer of 50% Dy and 50% Sr", "family": "dipole layers between amorphous silica and largely crystalline hafnia", "design": {"dopant": "Dy", "codopant": "Sr", "share": 50}, "added_cations_1e14_per_cm2": {"Dy": 3.63, "Sr": 3.63}, "method": "Learned potentials made this structure. NEP89 quenched the two films, and PET-MAD relaxed them, and then, with every mass set to 25 u, melted the middle of the stack at 5000 K, held it at 3200 K for 4.5 ps, cooled it to 1400 K in 9 ps and then to 100 K, and relaxed it. r²SCAN in our DFT code at 500 eV (PAW, Γ point, dipole correction) then relaxed it for up to 12 steps, towards 0.12 eV/Å. Atoms tagged 0 stayed where the potentials put them, and those tagged 2 moved as one body. The undoped stacks' and crystalline oxides' values were calculated beforehand in our DFT code, with the same PAW files. A threshold shift is the vacuum step of a blank, which is the same stack with a layer of HfO₂, less this stack's. The learned potential is poor for open 4f shells, so it melted Y in place of Dy, and only the DFT relaxation tells the two apart. There Dy is trivalent, with its 4f electrons held in the core, so their levels are left out of the gap.", "check_against_measurements": "This method missed its check: for six elements, differences between mean shifts were 0.32 V off, where 0.25 was allowed and predicting no change gives 0.44. That supports a large change's direction, and not its size. The other quantities are unchecked. Measured with Dy alone, in other stacks: about −0.25 V from a 1 nm cap, of which an unknown share reached the interface (Van Elshocht et al., Journal of Vacuum Science and Technology B 27, 209, 2009). Measured with Sr alone, in other stacks: the most negative of five caps of unknown dose (Kirsch et al., Applied Physics Letters, 2008), whose shifts were 0.25 to 0.6 V in size (Sivasubramani et al., VLSI Symposium 2007).", "limits": "There is no silicon channel, gate metal or fixed charge, and the layer was put at the interface by hand. The potentials have no explicit long-range electrostatics. PET-MAD's energies favour large dipoles more than r²SCAN's do, so it probably exaggerates differences between layers. The slab's free faces can set its gap. The melt's height is fixed by an assumed volume for each oxide, which the added thickness mostly repeats.", "note": "This is one small glass. Its step scatters from glass to glass by 0.6 to 1.2 V, depending on the layer, so only the mean of many is a prediction. A state's shares are as our DFT code divides it among the atoms, and another division would give other shares.", "caution": "Some of these results are doubtful; see the notes after them.", "zero_of_the_shifts": "The blank only adds HfO₂ to HfO₂, which should shift nothing, yet its vacuum step lies 0.26 ± 0.05 V from that of the stack with no layer, for an unknown cause. So the zero of these shifts is unsure by about that much, and those from the blank were mostly more negative than the measured ones.", "threshold_shift_of_all_cells_V": {"mean": -0.905, "standard_error": 0.085, "cells": 127, "mean_from_the_stack_with_no_layer": -0.65}, "r2SCAN": {"vacuum_step_hafnia_less_silica_eV": 0.127, "slab_gap_eV": 3.692, "highest_filled_state_shares": {"O": 0.94, "Si": 0.0, "Hf": 0.01, "Sr": 0.01, "Dy": 0.04}, "lowest_empty_state_shares": {"O": 0.72, "Si": 0.21, "Hf": 0.01, "Sr": 0.04, "Dy": 0.01}, "threshold_shift_V": -1.51, "largest_force_left_eV_per_angstrom": 0.105, "dopants": {"Dy": {"effective_coordination_number": 5.21, "oxygen_bond_angstrom": 2.24, "share_of_its_oxygens_on_Si": 0.2, "share_of_its_oxygens_on_Hf": 0.7}, "Sr": {"effective_coordination_number": 4.95, "oxygen_bond_angstrom": 2.446, "share_of_its_oxygens_on_Si": 0.22, "share_of_its_oxygens_on_Hf": 0.67}}, "Si_O_Si_bridges": 46, "oxygens_on_one_Si": 4, "O_O_bonds": 0}, "structure_from_the_learned_potentials": {"cell_angstrom": [10.5, 10.5, 29.0], "elements": "O O O O O O O O Si O Si O O O Si O Si O O Si O Si O O Si Si Si O O O Si O O O Si O Si O O O Si O O O O O O O O Si Si Si Si O Si O O O O Si O O Si O Si O Si O O O Si Si Hf O O Hf Hf O O O O Hf O O O O O Hf O Hf O O O O Hf O O Hf O Hf O Hf O O O O O O Hf O O O O Hf Hf Hf O Hf O O Hf O O O Hf O Hf O O O Hf Hf O O Hf O Hf O O O Hf O Hf O Sr O O O O O O Dy O O Sr O Sr Dy Dy Dy Sr O", "tags": "001010101101101100101000000111100101010101101000101000101111001110101011212122221212212111121121211212122211222212112122112122122122112111121211111111111111111111", "positions_angstrom": [[5.346, 7.885, 5.388], [6.791, 5.822, 5.789], [6.162, 7.558, 9.889], [0.037, 2.566, 6.604], [6.013, 5.234, 12.268], [3.437, 4.273, 8.023], [8.719, 5.503, 11.973], [1.665, 0.792, 5.636], [3.712, 9.261, 11.022], [6.698, 1.546, 10.17], [1.586, 2.216, 6.398], [7.329, 4.8, 9.89], [0.272, 9.33, 10.669], [2.336, 8.826, 7.135], [7.698, 0.508, 9.432], [1.705, 3.454, 9.792], [7.77, 0.373, 6.237], [4.191, 5.452, 5.765], [7.607, 3.173, 11.978], [1.474, 7.513, 7.611], [5.144, 2.099, 12.209], [8.383, 5.905, 6.058], [7.542, 0.557, 7.833], [5.347, 9.317, 7.585], [9.937, 8.491, 5.848], [5.214, 8.133, 8.699], [2.143, 9.734, 5.774], [0.454, 4.151, 11.936], [5.157, 9.138, 11.757], [3.937, 8.751, 9.511], [10.183, 0.284, 11.118], [5.153, 6.782, 7.784], [8.458, 3.424, 7.924], [2.708, 2.742, 12.132], [2.932, 2.97, 8.838], [3.323, 0.312, 11.218], [5.375, 6.476, 6.187], [7.314, 8.092, 12.407], [8.534, 5.994, 7.684], [2.486, 8.344, 11.566], [9.028, 3.075, 6.426], [7.136, 0.666, 12.718], [9.9, 5.024, 9.65], [8.937, 9.77, 5.938], [0.36, 6.795, 11.499], [9.098, 7.178, 5.312], [3.725, 9.862, 5.332], [1.899, 6.135, 6.831], [9.209, 0.805, 9.938], [8.52, 4.809, 8.794], [6.59, 8.551, 11.102], [2.922, 4.879, 6.592], [5.168, 9.394, 5.956], [10.449, 7.977, 7.303], [8.444, 0.52, 13.711], [0.84, 8.941, 5.069], [7.372, 9.61, 10.152], [0.716, 1.498, 11.238], [9.626, 0.107, 12.639], [1.334, 2.969, 11.285], [6.382, 10.398, 5.523], [2.355, 1.893, 7.785], [1.171, 7.977, 10.683], [4.044, 2.364, 9.823], [6.678, 1.889, 11.756], [8.192, 1.866, 5.729], [3.825, 1.844, 11.349], [2.261, 3.598, 5.801], [1.534, 7.369, 9.233], [8.988, 4.465, 5.574], [10.138, 5.344, 11.206], [7.302, 4.729, 11.535], [4.016, 2.404, 23.505], [4.808, 2.045, 17.531], [2.727, 4.157, 23.875], [5.78, 7.806, 18.289], [1.351, 4.156, 22.406], [0.229, 9.407, 22.109], [8.008, 5.9, 21.915], [8.003, 9.401, 21.914], [9.699, 5.374, 18.606], [4.013, 9.404, 23.506], [7.697, 6.829, 17.902], [5.482, 5.905, 22.108], [5.167, 7.654, 23.927], [7.324, 4.14, 20.102], [2.755, 9.405, 21.923], [5.436, 4.027, 17.541], [9.444, 0.619, 20.107], [8.69, 5.629, 16.512], [10.075, 4.047, 16.348], [7.973, 7.653, 23.867], [6.822, 0.743, 20.299], [1.985, 5.61, 17.912], [1.35, 7.657, 22.407], [6.827, 7.601, 20.215], [2.722, 0.655, 23.877], [3.014, 9.376, 19.75], [1.791, 7.751, 20.287], [4.019, 5.904, 23.503], [1.884, 2.309, 18.04], [6.602, 4.156, 22.401], [4.181, 0.708, 19.934], [10.414, 7.657, 23.931], [5.169, 4.155, 23.928], [2.725, 7.657, 23.879], [8.533, 1.817, 14.636], [1.584, 4.013, 20.174], [9.262, 9.404, 23.498], [2.759, 5.908, 21.922], [0.231, 2.407, 22.11], [5.478, 9.407, 22.111], [7.076, 9.494, 18.416], [9.263, 2.406, 23.499], [5.669, 0.568, 18.552], [8.866, 2.389, 16.567], [5.165, 0.656, 23.93], [0.761, 4.108, 18.235], [7.972, 0.657, 23.863], [10.412, 0.656, 23.927], [0.375, 0.596, 18.518], [9.664, 9.446, 18.272], [7.974, 4.158, 23.876], [4.288, 7.796, 19.728], [6.595, 0.656, 22.398], [8.005, 2.414, 21.915], [8.436, 9.345, 19.915], [0.234, 5.908, 22.114], [10.416, 4.154, 23.929], [1.627, 0.681, 20.251], [1.348, 0.656, 22.405], [9.263, 5.904, 23.501], [9.78, 2.617, 18.607], [7.703, 5.952, 14.837], [6.597, 7.656, 22.397], [5.007, 5.974, 17.936], [2.996, 2.364, 19.786], [9.749, 7.333, 16.044], [1.837, 9.636, 18.092], [2.757, 2.402, 21.924], [8.215, 6.075, 19.817], [5.479, 2.407, 22.11], [8.19, 2.253, 19.811], [9.41, 7.62, 20.197], [3.36, 1.998, 15.655], [7.386, 4.061, 16.957], [4.67, 4.14, 15.735], [8.136, 9.684, 14.566], [4.504, 9.506, 18.003], [10.174, 0.919, 16.622], [4.289, 3.844, 19.39], [5.59, 5.66, 14.359], [4.485, 7.431, 14.304], [7.459, 1.645, 17.958], [0.494, 7.505, 18.335], [6.183, 8.368, 16.243], [3.246, 8.651, 16.069], [5.736, 9.172, 14.165], [8.311, 8.942, 16.616], [3.29, 5.869, 19.692], [9.199, 7.446, 13.587], [4.16, 10.431, 14.869]]}, "structure_after_r2SCAN": {"cell_angstrom": [10.5, 10.5, 29.0], "elements": "O O O O O O O O Si O Si O O O Si O Si O O Si O Si O O Si Si Si O O O Si O O O Si O Si O O O Si O O O O O O O O Si Si Si Si O Si O O O O Si O O Si O Si O Si O O O Si Si Hf O O Hf Hf O O O O Hf O O O O O Hf O Hf O O O O Hf O O Hf O Hf O Hf O O O O O O Hf O O O O Hf Hf Hf O Hf O O Hf O O O Hf O Hf O O O Hf Hf O O Hf O Hf O O O Hf O Hf O Sr O O O O O O Dy O O Sr O Sr Dy Dy Dy Sr O", "tags": "001010101101101100101000000111100101010101101000101000101111001110101011212122221212212111121121211212122211222212112122112122122122112111121211111111111111111111", "positions_angstrom": [[5.346, 7.885, 5.388], [6.791, 5.822, 5.789], [6.242, 7.605, 9.835], [0.037, 2.566, 6.604], [6.15, 5.336, 12.347], [3.437, 4.273, 8.023], [8.814, 5.56, 11.904], [1.665, 0.792, 5.636], [3.824, 9.254, 11.076], [6.865, 1.58, 10.189], [1.586, 2.216, 6.398], [7.348, 4.833, 9.9], [0.469, 9.335, 10.518], [2.336, 8.826, 7.135], [7.806, 0.517, 9.42], [1.748, 3.505, 9.793], [7.77, 0.373, 6.237], [4.191, 5.452, 5.765], [7.693, 3.238, 11.985], [1.474, 7.513, 7.611], [5.25, 2.096, 12.164], [8.383, 5.905, 6.058], [7.542, 0.557, 7.833], [5.347, 9.317, 7.585], [9.937, 8.491, 5.848], [5.214, 8.133, 8.699], [2.143, 9.734, 5.774], [0.509, 4.15, 11.916], [5.292, 9.136, 11.75], [3.979, 8.765, 9.543], [10.338, 0.267, 10.972], [5.153, 6.782, 7.784], [8.458, 3.424, 7.924], [2.796, 2.752, 12.107], [2.932, 2.97, 8.838], [3.416, 0.299, 11.276], [5.375, 6.476, 6.187], [7.488, 8.093, 12.347], [8.534, 5.994, 7.684], [2.596, 8.309, 11.588], [9.028, 3.075, 6.426], [7.316, 0.743, 12.761], [9.936, 4.999, 9.602], [8.937, 9.77, 5.938], [0.472, 6.781, 11.42], [9.098, 7.178, 5.312], [3.725, 9.862, 5.332], [1.899, 6.135, 6.831], [9.365, 0.776, 9.782], [8.52, 4.809, 8.794], [6.709, 8.554, 11.074], [2.922, 4.879, 6.592], [5.168, 9.394, 5.956], [10.449, 7.977, 7.303], [8.712, 0.534, 13.628], [0.84, 8.941, 5.069], [7.499, 9.632, 10.159], [0.836, 1.503, 11.15], [9.763, 0.037, 12.462], [1.415, 2.982, 11.281], [6.382, 10.398, 5.523], [2.355, 1.893, 7.785], [1.314, 7.958, 10.649], [4.058, 2.33, 9.793], [6.806, 1.925, 11.776], [8.192, 1.866, 5.729], [3.909, 1.838, 11.338], [2.261, 3.598, 5.801], [1.642, 7.325, 9.204], [8.988, 4.465, 5.574], [10.217, 5.34, 11.149], [7.381, 4.793, 11.555], [4.72, 2.333, 23.381], [5.41, 1.933, 17.394], [3.431, 4.086, 23.751], [6.367, 7.71, 18.169], [2.054, 4.085, 22.281], [0.932, 9.335, 21.985], [8.712, 5.828, 21.791], [8.707, 9.33, 21.79], [10.317, 5.306, 18.473], [4.717, 9.333, 23.382], [8.32, 6.769, 17.771], [6.185, 5.834, 21.983], [5.871, 7.583, 23.802], [7.961, 4.066, 19.976], [3.458, 9.333, 21.799], [6.054, 3.901, 17.459], [10.074, 0.54, 19.97], [9.281, 5.565, 16.382], [10.679, 3.986, 16.216], [8.676, 7.582, 23.743], [7.465, 0.656, 20.164], [2.598, 5.552, 17.779], [2.054, 7.586, 22.283], [7.477, 7.535, 20.084], [3.426, 0.583, 23.753], [3.647, 9.287, 19.639], [2.441, 7.671, 20.148], [4.722, 5.833, 23.379], [2.49, 2.24, 17.906], [7.306, 4.085, 22.276], [4.813, 0.632, 19.82], [11.117, 7.586, 23.806], [5.873, 4.084, 23.804], [3.428, 7.586, 23.754], [9.003, 1.819, 14.518], [2.235, 3.946, 20.033], [9.965, 9.333, 23.374], [3.462, 5.837, 21.798], [0.935, 2.336, 21.985], [6.181, 9.335, 21.986], [7.658, 9.402, 18.278], [9.967, 2.334, 23.375], [6.27, 0.476, 18.434], [9.463, 2.335, 16.453], [5.868, 0.584, 23.806], [1.378, 4.047, 18.11], [8.675, 0.586, 23.739], [11.115, 0.584, 23.803], [0.973, 0.527, 18.398], [10.254, 9.375, 18.125], [8.678, 4.087, 23.752], [4.929, 7.711, 19.628], [7.298, 0.585, 22.274], [8.709, 2.342, 21.791], [9.047, 9.262, 19.777], [0.938, 5.836, 21.99], [11.12, 4.083, 23.805], [2.263, 0.62, 20.119], [2.052, 0.585, 22.281], [9.967, 5.832, 23.377], [10.391, 2.562, 18.481], [8.21, 5.882, 14.751], [7.301, 7.585, 22.273], [5.633, 5.866, 17.817], [3.611, 2.278, 19.674], [10.289, 7.292, 15.861], [2.419, 9.57, 18.006], [3.46, 2.331, 21.799], [8.843, 6.003, 19.695], [6.182, 2.335, 21.986], [8.814, 2.17, 19.69], [10.045, 7.551, 20.06], [3.844, 1.993, 15.602], [7.993, 3.992, 16.842], [5.227, 4.061, 15.689], [8.463, 9.702, 14.494], [5.089, 9.41, 17.886], [10.766, 0.862, 16.484], [4.922, 3.743, 19.274], [6.025, 5.739, 14.499], [4.815, 7.444, 14.317], [8.068, 1.562, 17.823], [1.088, 7.433, 18.232], [6.738, 8.213, 16.101], [3.604, 8.627, 16.022], [6.098, 9.144, 14.16], [8.87, 8.877, 16.499], [3.918, 5.781, 19.563], [9.461, 7.48, 13.494], [4.544, 10.393, 14.834]]}, "notes_on_the_results": {"known_limit": "Where our DFT code holds a lanthanide's 4f shell in the core, it uses pslibrary's PAW files with an added f projector. That projector was set by agreement with VASP, so a repeat in VASP isn't wholly independent. "}, "run_times": ["melt and quench of 2 cells with the learned potential PET-MAD, 64 runs (162 atoms): 2,756 to 5,917 s each on 4 vCPUs (AMD EPYC, Intel Xeon).", "r²SCAN relaxation in our DFT code, 128 runs (162 atoms): 117 to 657 s each on 16 vCPUs (AMD EPYC, Intel Xeon).", "HSE06 single point in our DFT code, 3 runs (162 atoms): 577 to 1,061 s each on 16 vCPUs (AMD EPYC, Intel Xeon)."]}